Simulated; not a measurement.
{"formula": "Sr2SnSbP", "space_group": "P2_1/m", "property": "band gap under pressure", "method": {"name": "r²SCAN+rVV10, from cells of slightly less and more volume with the shape and atoms relaxed, at 0 K", "program": "dft", "known_error": "In our tests of r²SCAN on nine mostly stiff crystals without moments, the gap's dE/d ln V was on average 1.0 eV from the measured one and its dE/dP 7 meV per GPa, though a soft crystal's error per GPa can be many times that."}, "notes": ["The slopes leave out spin–orbit coupling, which can change them.", "The remaining notes are on the crystal's structure and ground state.", "Without spin–orbit coupling, a narrow gap in r²SCAN+rVV10 of a compound of Sb, Te, Hg or Tl can be too wide as well as too narrow."], "structure": {"cell": {"a": 7.057, "b": 4.437, "c": 11.071, "beta": 107.01}, "sites": [["Sr", "2e", 0.1554, 0.25, 0.3721], ["Sr", "2e", 0.7778, 0.25, 0.0128], ["Sn", "2e", 0.3347, 0.25, 0.7797], ["Sb", "2e", 0.6598, 0.25, 0.3852], ["P", "2e", 0.9901, 0.25, 0.8208]], "relaxed_in": "r²SCAN+rVV10", "starting_structure": "a calculated one from the Alexandria database"}, "values": {"gap_slope_with_pressure_meV_per_GPa": 71.3, "gap_slope_with_log_volume_eV": -2.54, "least_direct_gap_slope_with_log_volume_eV": -2.41, "hydrostatic_bulk_modulus_GPa": 35.7}, "ground_state": {"method": "r²SCAN+rVV10", "program": "dft", "energy_above_hull_meV_per_atom": 66, "band_gap_eV": 0.66, "band_gap_with_spin_orbit_eV": 0.62, "magnetic_order": "none"}, "notes_on_the_results": {"notes": ["With 2% less and more volume (steps of 0.02 in ln V), and the shape and atoms relaxed, the pressure changes by +0.74 and −0.68 GPa, which is a bulk modulus of 35.7 GPa. Each 1% of volume changes a by 0.49%, b by 0.26% and c by 0.31%, and the angles too.", "The r²SCAN+rVV10 gap changes by +52 meV when squeezed and by −49 meV when stretched, so dE/d ln V is −2.54 eV and dE/dP is 71.3 meV per GPa.", "The least direct gap changes by +49 meV when squeezed and by −47 meV when stretched, so its dE/d ln V is −2.41 eV and its dE/dP is 67.5 meV per GPa."]}, "run_times": {"this_property": ["r²SCAN+rVV10 relaxation in a fixed cell, 9 runs (10 atoms, 120 k-points): from 13 s (3 steps) to 31 s (6 steps) on 16 vCPUs, summing to 3.0 min.", "r²SCAN+rVV10 single point with band energies, 3 runs (10 atoms, 72 k-points, bands at 43 k-points): 10 to 11 s each on 16 vCPUs (AMD EPYC), summing to 31 s.", "Together these used 57 vCPU-minutes."]}}